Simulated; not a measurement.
{"formula": "Cr23C6", "space_group": "Fm-3m", "property": "a calculation that gave no result", "of": {"calculation": "a slab", "settings": {"faces": 3, "most_electrons": 2100, "hybrid_electrons": 1200, "states": true, "thickness": 12, "hybrid": false}, "face": "(1 1 0)", "cut": "2 of 2"}, "method": {"name": "a slab, for the crystal as relaxed in r²SCAN", "program": "dft"}, "notes": ["Those differ slightly, which adds to the error of any difference between the runs, and can by itself fail a check.", "The remaining notes are on the crystal's structure and ground state.", "r²SCAN puts the magnetic metals Cr, Fe and Co too low in energy beside many of their compounds, so one that has been made can seem unstable, most of all where that element is among its competing phases.", "r²SCAN can give a metal moments that are too large, or that the real one lacks, and can choose the wrong order."], "caution": "The crystal's structure or ground state is in some doubt; see the notes after the results.", "structure": {"cell": {"a": 10.715}, "sites": [["Cr", "4a", 0, 0, 0], ["Cr", "8c", 0.25, 0.25, 0.25], ["Cr", "32f", 0.3824, 0.3824, 0.3824], ["Cr", "48h", 0, 0.17, 0.17], ["C", "24e", 0.2733, 0, 0]], "relaxed_in": "r²SCAN", "starting_structure": "a measured one from the Crystallography Open Database"}, "ground_state": {"method": "r²SCAN", "program": "dft", "energy_above_hull_meV_per_atom": 95, "magnetic_order": "ferrimagnetic", "kind_of_order_is_decided_in_this_method": false}, "notes_on_the_results": {"notes": ["The slab of (1 1 0) gave no values. A run needed more time or memory than it was given.", "The remaining notes are on the crystal's structure and ground state.", "The magnetic order is undecided, since most of the net moment is that of Cr spins, alone or in chains or layers, on which the other spins' couplings largely cancel, and no order was obtained that differs only in that these alternate.", "In its magnetic order, a distortion strains the crystal by up to 0.3% and shifts atoms by up to 0.07 Å, which is averaged out in the structure that is given."]}, "run_times": {"this_calculation": ["The learned potential PET-OMat, first guess at the structure, which DFT may not use (29 atoms): 15 s on 4 vCPUs (AMD EPYC).", "The learned potential PET-OMat, screening and relaxations of candidate slabs, 4 runs: from 65 s (at most 96 atoms, 1 face) to 99 s (at most 117 atoms, 1 face) on 16 vCPUs (AMD EPYC), summing to 5.6 min.", "r²SCAN relaxation in a fixed cell (58 atoms, 25 k-points, spin-polarised, cell with vacuum, 8 steps): 6.9 min on 16 vCPUs (AMD EPYC).", "r²SCAN single point (58 atoms, 64 k-points, spin-polarised, cell with vacuum): 47 min on 32 vCPUs (Intel Xeon).", "r²SCAN single point (29 atoms, 704 k-points, spin-polarised): 4.8 min on 32 vCPUs (AMD EPYC).", "r²SCAN relaxation in a fixed cell, with its SCF unconverged, 6 runs (spin-polarised, cell with vacuum): from 1.7 h (58 atoms, 25 k-points, 2 steps) to 6.1 h (87 atoms, 20 k-points) on 16 vCPUs (AMD EPYC), summing to 21 h.", "r²SCAN relaxation in a fixed cell, out of memory, 4 runs (spin-polarised, cell with vacuum): from 7 s (58 atoms, 25 k-points) to 22 s (87 atoms, 20 k-points) on 32 vCPUs (AMD EPYC), summing to 50 s.", "r²SCAN relaxation in a fixed cell, unfinished, 2 runs (87 atoms, 20 k-points, spin-polarised, cell with vacuum): 7.5 to 10 h each on 16 vCPUs (AMD EPYC).", "Together these used 649 vCPU-hours."]}}